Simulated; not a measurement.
{"formula": "LaIn2Ge", "space_group": "P4/mmm", "property": "orbital make-up of the electronic states", "method": {"name": "r²SCAN, with Löwdin's projections of the states", "program": "our DFT code", "known_error": "In our tests on 61 crystals, our DFT code and VASP agreed within 0.05 eV on a centre and 1 point on a share nine times in ten, but another choice of orbitals often changes a share by 10 to 60% of itself, and typically moves a centre by 0.1 eV, or by 0.3 for an early metal's d and 0.7 for a metal's p."}, "notes": ["Our DFT code projects the states on free atoms' orbitals, made orthogonal by Löwdin's method, and our own script averages over energy, so counts and shares are approximate.", "A shell's centre is the mean energy of the middle 80% of its filled states, over all its element's atoms, and its marks are the means around their 10% and 90% points. Its count includes its share of the bonds, so a formally empty shell has one too.", "Energies are from the Fermi level, and states are counted down to −12 eV, or −17 for La 5d, In 5s, In 5p, Ge 4s and Ge 4p. A shell may have gaps between its marks, so its centre is a mean and needn't be a level. Weight in a distant band can pull a mark far out, and the centre too.", "Densities of states are of both spins, and are converged to about 5%, except beside narrow peaks and in dips. Those at the Fermi level are averaged over about 0.1 eV, so beside a steep edge they take in its tail.", "The rest of the states lies in shells that aren't named, such as most elements' outer s, or in no orbital, as between the atoms. Most metals' empty p shells aren't projected on, so their neighbours' counts and shares take in part of that weight.", "The d shell of La is wide enough to take in part of the neighbours' states, so its weight in the filled states and at the Fermi level can be too high.", "The f shell of La is empty in the free atom, so its count is mixed in from other states, and its weight in the filled states and at the Fermi level depends much on the projection.", "These states are calculated without spin–orbit coupling, which would split In 5p."], "values": {"filled_shells": {"La 5d": {"electrons_per_atom": 2.4, "centre_eV": -2.49, "lower_mark_eV": -6.9, "upper_mark_eV": -0.5}, "La 4f": {"electrons_per_atom": 0.2, "centre_eV": -1.26, "lower_mark_eV": -4.3, "upper_mark_eV": -0.1}, "In 5s": {"electrons_per_atom": 1.2, "centre_eV": -5.22, "lower_mark_eV": -7.8, "upper_mark_eV": -2.0}, "In 5p": {"electrons_per_atom": 1.7, "centre_eV": -2.85, "lower_mark_eV": -7.7, "upper_mark_eV": -0.6}, "Ge 4s": {"electrons_per_atom": 1.5, "centre_eV": -7.9, "lower_mark_eV": -9.2, "upper_mark_eV": -3.8}, "Ge 4p": {"electrons_per_atom": 2.5, "centre_eV": -2.2, "lower_mark_eV": -5.4, "upper_mark_eV": -0.8}}, "states_at_the_fermi_level_per_eV_per_atom": 0.43, "mean_states_per_eV_per_atom_in_ranges_from_the_fermi_level": {"−1.5 to 0 eV": 0.49, "−0.3 to 0 eV": 0.41, "0 to 0.3 eV": 0.49, "0 to 1.5 eV": 0.56}, "shares_at_the_fermi_level_percent": {"In 5p": 35, "La 5d": 26, "Ge 4p": 18, "In 5s": 8, "La 4f": 8, "Ge 4s": 3, "the rest": 3}, "states_at_the_fermi_level_per_eV_per_atom_of_its_element": {"La 5d": 0.44, "La 4f": 0.13, "In 5s": 0.066, "In 5p": 0.3, "Ge 4s": 0.051, "Ge 4p": 0.3}}, "structure": {"cell": {"a": 4.504, "c": 4.995}, "sites": [["La", "1a", 0, 0, 0], ["In", "2e", 0, 0.5, 0.5], ["Ge", "1c", 0.5, 0.5, 0]], "relaxed_in": "r²SCAN", "starting_structure": "a calculated one from the Alexandria database"}, "ground_state": {"method": "r²SCAN", "program": "our DFT code", "energy_above_hull_meV_per_atom": 51, "magnetic_order": "none"}, "notes_on_the_results": {"notes": ["Within 1.5 eV of the Fermi level the density of states, per eV and atom and averaged over about 0.1 eV, is highest (0.70) at +1.25 eV. Within 1.5 eV of the Fermi level it is lowest (0.36) at −0.35 eV.", "The remaining notes are on the crystal's structure and ground state.", "Another structure of this formula, one built by analogy with a form of LaIn₂Pb, in space group P4mm, lies 42 meV per atom below the crystal."]}, "run_times": {"this_property": ["Our DFT code, r²SCAN single point with density of states (4 atoms, 448 k-points, 2,925-point k-mesh for the density of states): 35 s on 4 vCPUs (Intel Xeon)."]}}